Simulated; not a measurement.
{"formula": "Sr2ZnO3", "space_group": "Immm", "property": "refractive index and optical absorption", "method": {"name": "r²SCAN by independent particles, moved to HSE06's gap, without excitons, local fields, phonons or spin–orbit coupling", "program": "dft", "known_error": "In our tests on 54 crystals with direct gaps over 1.2 eV, it missed the refractive index measured below the gap by 3% on average, while Abbe numbers were about a quarter too high, and absorption near the edge was often only half the measured."}, "notes": ["The onsets share the error of HSE06's gap. In our tests on 31 oxides and halides of Zn, Cd, Ga, In, Ge, Sn or Sb, HSE06's gap was nearly always narrower than the measured one, by 0.55 eV on average.", "Coordinates of k are in the reciprocal axes of the conventional cell.", "The remaining notes are on the crystal's structure and ground state.", "The gap of an oxide of Zn, Cd, In or tetravalent Sn in r²SCAN is often half the real one."], "caution": "Some of these results are doubtful; see the notes after them.", "structure": {"cell": {"a": 3.478, "b": 3.977, "c": 12.941}, "sites": [["Sr", "4i", 0, 0, 0.3501], ["Zn", "2a", 0, 0, 0], ["O", "2d", 0.5, 0, 0.5], ["O", "4i", 0, 0, 0.1571]], "relaxed_in": "r²SCAN", "starting_structure": "a calculated one from the Open Quantum Materials Database"}, "values": {"refractive_index_at_long_wavelengths": 1.94, "electronic_permittivity": 3.78, "refractive_index_at_589_nm": 2.0, "refractive_index_at_589_nm_by_polarisation": {"along a": 1.94, "along b": 2.02, "along c": 2.05}, "birefringence_at_long_wavelengths": 0.087, "birefringence_at_589_nm": 0.112, "abbe_number": null, "onset_of_direct_absorption_at_1_per_μm_eV": 3.55, "onset_above_band_gap_eV": 1.14, "onset_of_direct_absorption_at_10_per_μm_eV": 4.19, "direct_absorption_at_589_nm_per_μm": 0, "efficiency_of_an_ideal_solar_cell_0.5_μm_thick_by_direct_absorption_percent": 4.0}, "ground_state": {"method": "r²SCAN", "program": "dft", "energy_above_hull_meV_per_atom": 90, "magnetic_order": "none"}, "notes_on_the_results": {"notes": ["Every transition is moved up by 0.98 eV, which makes the least direct gap 2.47 eV, as in HSE06. The band gap in HSE06 is 2.41 eV, and without phonons nothing is absorbed between the two.", "The transition across r²SCAN's least direct gap, at the zone-boundary point k = (0.5, 0.5, 0), is weak: its Kane energy 2|p|²/m is 0.06 eV, as a mean over polarisations (0.01 along a, 0.18 along b and 0.00 along c). No transition at that point up to 3.0 eV higher has a mean Kane energy of 1 eV.", "Direct absorption that is under 1 per μm, but can still matter in a thick piece, begins at the least direct gap of 2.47 eV.", "Some polarisation reaches 1 per μm at 2.53 eV, but from 2.61 to 3.51 eV none does, and only at 3.64 eV do they all. By axis, it is first reached at 3.64 eV along a, 2.53 eV along b and 3.54 eV along c. In between, the strongest absorption falls back to 0.45 per μm, at 3.26 eV.", "Up to 9 eV, the mean ε₂, smoothed, has peaks of 2.4 at 4.8 eV and 3.9 at 8.3 eV.", "The mean index rises by 0.0536 from 656 to 486 nm, for an Abbe number of 18.7, which doesn't count, since the crystal absorbs at or near those wavelengths.", "Sunlight (AM1.5G) offers 7.4 mA/cm² above the band gap of 2.41 eV, of which a film 500 nm thick on a mirror, with no reflection at its front, absorbs 2.1 by direct transitions. With only the radiative loss of a perfect absorber with that gap, a film's efficiency would be 4.0%.", "A weaker band lies below the main absorption, and the onset at 1 per μm may be either's.", "The remaining notes are on the crystal's structure and ground state.", "Another structure of this formula, one built by analogy with a form of Sr₂ZnS₃, in space group Pnma, lies 85 meV per atom below the crystal."]}, "run_times": {"this_property": ["HSE06 single point with band energies (6 atoms, 243 k-points, bands at 3 k-points): 33 s on 16 vCPUs (AMD EPYC).", "r²SCAN single point with independent-particle optics, 2 runs (6 atoms, 240 k-points): 8 s (1 k-point for the optics, 19 empty bands) and 1.7 min (30 empty bands) on 4 vCPUs (AMD EPYC).", "Together these used 16 vCPU-minutes."]}}